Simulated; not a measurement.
{"formula": "Sr2(O2)F2", "space_group": "C2/m", "property": "surface energy and band edges", "of": {"face": "(1 1 -1)", "termination": "F, with O at 0.46 Å beneath it as cut"}, "method": {"name": "r²SCAN on a slab, with HSE06 for the band edges that are marked so", "program": "dft", "known_error": "In our tests on ten faces, ionisation energies were on average 0.4 eV off in HSE06 and 0.8 in r²SCAN, and up to 1.1 and 1.7 too low (MgO), and seven faces' affinities 0.3 and 0.4 eV off on average, and up to 0.9 and 1.2; the surface energy is untested."}, "notes": ["The band edges are the crystal's own, and leave out the face's states in the gap.", "The cut breaks 7.0 Sr–F (2.52 Å) and 7.0 Sr–O (2.55 Å) bonds per nm², for the two new faces together.", "The slab is bare and stoichiometric. A learned potential (PET-OMat) chose its cut and starting positions, from which r²SCAN relaxed it, with its middle held. A reconstruction may have been missed.", "The remaining notes are on the crystal's structure and ground state.", "The gap in r²SCAN is typically 20 to 30% too narrow, by our tests."], "values": {"surface_energy_J_per_m2": 0.49, "ionisation_energy_eV": 4.72, "electron_affinity_eV": 1.21, "ionisation_energy_hse06_eV": 5.57, "electron_affinity_hse06_eV": 0.54, "gap_at_face_eV": 3.32, "filled_surface_states_above_valence_top_eV": 0.18, "tensile_surface_stress_averaged_over_directions_N_per_m": 1.2, "outer_atoms_move_out_from_slab_middle_A": {"F": -0.12}}, "structure": {"cell": {"a": 6.43, "b": 4.43, "c": 6.546, "beta": 93.71}, "sites": [["Sr", "4i", 0.1983, 0, 0.7594], ["O", "4g", 0, 0.3318, 0], ["F", "4i", 0.1845, 0, 0.3753]], "relaxed_in": "r²SCAN", "starting_structure": "a calculated one from the Open Quantum Materials Database", "slab": {"atoms": 42, "thickness_A": 22.6, "surface_cell": {"a": 3.9, "b": 7.44, "gamma": 81.9}}}, "ground_state": {"method": "r²SCAN", "program": "dft", "energy_above_hull_meV_per_atom": 22, "magnetic_order": "none"}, "run_times": {"this_property": ["The learned potential PET-OMat, first guess at the structure, which DFT may not use (6 atoms): 8 s on 4 vCPUs (Intel Xeon).", "The learned potential PET-OMat, screening and relaxations of candidate slabs, 3 runs (at most 128 atoms): from 30 s (1 face) to 3.0 min (13 faces) on 16 vCPUs, summing to 4.2 min.", "r²SCAN relaxation in a fixed cell (12 atoms, 25 k-points, cell with vacuum, 4 steps): 22 s on 4 vCPUs (Intel Xeon Platinum 8259CL).", "r²SCAN relaxation in a fixed cell, 5 runs (cell with vacuum): from 8 s (18 atoms, 25 k-points, 2 steps) to 20 s (36 atoms, 15 k-points, 4 steps) on 16 vCPUs (AMD EPYC), summing to 71 s.", "r²SCAN single point, 8 runs: from 7 s (6 atoms, 144 k-points) to 41 s (30 atoms, 8 k-points, cell with vacuum) on 4 vCPUs (Intel Xeon), summing to 2.6 min.", "r²SCAN single point, 4 runs (cell with vacuum): from 11 s (30 atoms, 18 k-points) to 19 s (36 atoms, 24 k-points) on 16 vCPUs (AMD EPYC), summing to 61 s.", "r²SCAN single point with band energies, 3 runs (cell with vacuum): from 9 s (18 atoms, 36 k-points, bands at 34 k-points) to 44 s (42 atoms, 18 k-points, bands at 35 k-points) on 16 vCPUs (AMD EPYC), summing to 83 s.", "r²SCAN single point with band energies, 2 runs (6 atoms, bands at 1 k-point): 6 s (63 k-points) and 7 s (108 k-points) on 4 vCPUs (Intel Xeon).", "HSE06 single point with band energies (6 atoms, 63 k-points, bands at 5 k-points): 9 s on 16 vCPUs (AMD EPYC).", "HSE06 single point, 3 runs (cell with vacuum): from 13 s (12 atoms, 16 k-points) to 48 s (30 atoms, 8 k-points) on 16 vCPUs, summing to 86 s.", "Together these used 2.7 vCPU-hours.", "These runs were for 3 cuts of its faces together."]}}